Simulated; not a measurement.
{"material": "amorphous SiO₂/largely crystalline HfO₂ with an oxide layer of 75% Ag and 25% Mg", "family": "dipole layers between amorphous silica and largely crystalline hafnia", "design": {"dopant": "Mg", "codopant": "Ag", "share": 75}, "added_cations_1e14_per_cm2": {"Ag": 5.44, "Mg": 1.81}, "method": "Learned potentials made this structure. NEP89 quenched the two films, and PET-MAD relaxed them, and then, with every mass set to 25 u, melted the middle of the stack at 5000 K, held it at 3200 K for 4.5 ps, cooled it to 1400 K in 9 ps and then to 100 K, and relaxed it. r²SCAN at 500 eV (PAW, Γ point, dipole correction) then relaxed it for up to 12 steps, towards 0.12 eV/Å. Atoms tagged 0 stayed where the potentials put them, and those tagged 2 moved as one body. The undoped stacks' and crystalline oxides' values were calculated beforehand in the DFT code, with the same PAW files. A threshold shift is the vacuum step of a blank, which is the same stack with a layer of HfO₂, less this stack's.", "check_against_measurements": "This method missed its check: for six elements, differences between mean shifts were 0.32 V off, where 0.25 was allowed and predicting no change gives 0.44. That supports a large change's direction, and not its size. The other quantities are unchecked. No measured shift was compared for Ag.", "limits": "There is no silicon channel, gate metal or fixed charge, and the layer was put at the interface by hand. The potentials have no explicit long-range electrostatics. PET-MAD's energies favour large dipoles more than r²SCAN's do, so it probably exaggerates differences between layers. The slab's free faces can set its gap. The melt's height is fixed by an assumed volume for each oxide, which the added thickness mostly repeats.", "note": "This is one small glass. Its step scatters from glass to glass by 0.6 to 1.2 V, depending on the layer, so only the mean of many is a prediction. A state's shares are as the DFT code divides it among the atoms, and another division would give other shares.", "zero_of_the_shifts": "The blank only adds HfO₂ to HfO₂, which should shift nothing, yet its vacuum step lies 0.26 ± 0.05 V from that of the stack with no layer, for an unknown cause. So the zero of these shifts is unsure by about that much, and those from the blank were mostly more negative than the measured ones.", "threshold_shift_of_all_cells_V": {"mean": -0.831, "standard_error": 0.078, "cells": 123, "mean_from_the_stack_with_no_layer": -0.569}, "r2SCAN": {"vacuum_step_hafnia_less_silica_eV": -1.257, "slab_gap_eV": 2.613, "highest_filled_state_shares": {"O": 0.32, "Si": 0.01, "Hf": 0.01, "Ag": 0.65, "Mg": 0.0}, "lowest_empty_state_shares": {"O": 0.42, "Si": 0.05, "Hf": 0.03, "Ag": 0.5, "Mg": 0.01}, "threshold_shift_V": 0.483, "largest_force_left_eV_per_angstrom": 0.057, "dopants": {"Ag": {"effective_coordination_number": 2.58, "oxygen_bond_angstrom": 2.219, "share_of_its_oxygens_on_Si": 0.62, "share_of_its_oxygens_on_Hf": 0.38}, "Mg": {"effective_coordination_number": 4.36, "oxygen_bond_angstrom": 2.012, "share_of_its_oxygens_on_Si": 0.0, "share_of_its_oxygens_on_Hf": 1.0}}, "Si_O_Si_bridges": 45, "oxygens_on_one_Si": 6, "O_O_bonds": 0}, "structure_from_the_learned_potentials": {"cell_angstrom": [10.5, 10.5, 29.0], "elements": "O O O O O O Si O O O O Si O Si O O O O O O Si Si O O O Si O O Si Si O O Si O O O Si Si O O O Si O Si O Si O O O O O Si Si Si O O Si Si O Si O Si O Si O O O Si O O O Si O O O Hf O O O Hf Hf Hf O O O Hf Hf O O O O O O O O O O O Hf O O Hf O Hf O Hf O O Hf Hf O O Hf O O Hf Hf Hf O O O O O Hf Hf Hf O O O O O O Hf O O O Hf Hf O O Hf Hf O O Ag O O Mg Mg Ag Ag O O Ag O Ag Ag", "tags": "1000110101101101010001000110101111010011010010111001100011011011001000101211222212112122121222211111122121122121211221122221211112122112111222121111111111111", "positions_angstrom": [[10.476, 5.065, 12.622], [0.661, 9.747, 8.475], [6.392, 0.08, 6.21], [7.056, 6.276, 8.1], [5.661, 2.196, 10.888], [6.603, 4.275, 9.819], [3.548, 4.322, 8.721], [1.552, 0.705, 13.538], [1.014, 5.761, 5.852], [2.413, 8.4, 10.144], [5.245, 1.274, 13.347], [2.032, 4.522, 6.151], [6.794, 8.61, 13.442], [6.23, 9.089, 10.171], [0.21, 8.219, 6.357], [8.3, 2.227, 9.812], [8.786, 9.761, 7.199], [3.737, 5.295, 9.974], [6.623, 9.384, 8.624], [3.448, 2.837, 9.369], [7.683, 5.137, 9.03], [4.897, 1.014, 11.781], [4.848, 4.446, 7.752], [6.923, 8.059, 6.274], [3.56, 4.6, 5.499], [10.348, 5.98, 9.804], [5.01, 4.57, 12.355], [0.083, 6.417, 8.263], [1.784, 9.801, 9.677], [8.781, 2.547, 8.224], [7.578, 8.445, 10.945], [3.568, 6.808, 11.996], [3.678, 8.24, 11.217], [3.76, 9.438, 12.237], [0.452, 0.403, 6.096], [0.814, 2.521, 11.788], [10.4, 6.648, 6.653], [6.131, 1.59, 6.777], [0.633, 4.594, 10.155], [9.121, 7.491, 12.907], [1.228, 3.154, 5.702], [0.949, 4.118, 11.697], [7.602, 1.926, 7.336], [0.953, 1.858, 6.663], [0.262, 7.056, 10.961], [5.069, 4.354, 6.145], [8.749, 5.804, 10.042], [5.015, 8.045, 10.261], [6.714, 4.491, 14.439], [2.431, 1.623, 7.272], [10.278, 2.245, 7.717], [1.749, 1.185, 12.045], [7.04, 2.95, 10.669], [3.51, 1.493, 8.464], [5.62, 2.829, 5.825], [5.017, 1.381, 7.93], [7.585, 7.654, 12.426], [6.571, 4.7, 12.849], [8.871, 6.285, 6.167], [3.756, 5.255, 11.599], [1.048, 0.101, 10.921], [7.275, 6.494, 6.508], [7.496, 3.553, 12.116], [0.038, 6.719, 12.582], [2.263, 4.556, 7.763], [8.531, 4.134, 8.092], [5.834, 10.374, 11.026], [10.399, 9.663, 7.029], [6.222, 5.468, 5.753], [3.064, 0.186, 9.274], [1.059, 7.314, 13.626], [7.186, 9.444, 7.089], [7.427, 1.483, 19.737], [4.049, 10.162, 23.489], [2.677, 9.339, 18.404], [9.267, 7.581, 19.388], [9.285, 2.515, 21.487], [7.545, 7.722, 23.443], [7.551, 10.164, 23.492], [5.796, 3.763, 23.071], [5.819, 2.75, 19.189], [7.548, 1.104, 21.966], [9.658, 6.736, 17.598], [5.316, 6.627, 17.709], [4.046, 2.469, 23.438], [7.409, 0.134, 18.005], [4.051, 6.349, 21.966], [9.298, 10.485, 21.678], [9.679, 3.894, 18.669], [4.045, 4.912, 23.497], [7.537, 6.56, 19.879], [2.291, 2.509, 21.486], [0.551, 4.908, 23.501], [9.293, 7.763, 21.486], [5.8, 10.486, 21.674], [1.972, 3.971, 18.091], [4.073, 3.824, 19.472], [3.304, 1.444, 11.631], [2.404, 2.431, 19.321], [5.772, 1.417, 17.623], [0.346, 8.917, 19.381], [5.801, 9.014, 23.064], [5.794, 2.512, 21.483], [2.147, 7.754, 19.367], [7.546, 4.913, 23.501], [6.165, 5.389, 16.158], [5.564, 9.52, 18.74], [0.541, 2.466, 23.442], [9.295, 3.763, 23.076], [5.907, 7.638, 19.295], [5.8, 5.233, 21.682], [4.078, 1.281, 19.705], [7.548, 6.352, 21.971], [4.002, 6.79, 19.825], [9.305, 0.794, 18.003], [2.302, 9.011, 23.064], [0.552, 6.346, 21.969], [4.12, 0.101, 17.759], [4.614, 9.67, 16.076], [2.307, 7.758, 21.479], [7.541, 2.47, 23.444], [4.055, 7.719, 23.437], [9.299, 5.236, 21.689], [0.654, 10.416, 18.012], [4.048, 1.1, 21.964], [0.369, 5.215, 18.143], [0.521, 6.336, 19.85], [6.369, 4.165, 17.944], [0.697, 1.375, 19.797], [0.556, 7.717, 23.436], [5.007, 6.752, 15.057], [2.3, 5.231, 21.679], [9.299, 9.015, 23.069], [2.322, 1.22, 17.645], [0.063, 9.323, 16.543], [0.549, 10.158, 23.495], [6.035, 8.405, 15.258], [3.77, 5.206, 18.027], [4.277, 4.472, 16.289], [2.296, 10.483, 21.675], [0.547, 1.098, 21.968], [2.297, 3.762, 23.072], [7.507, 9.812, 16.143], [5.801, 7.761, 21.479], [6.84, 0.685, 14.593], [2.194, 6.5, 17.816], [2.469, 4.45, 12.136], [8.927, 8.237, 16.425], [9.34, 2.211, 19.463], [3.39, 10.241, 14.38], [0.718, 9.39, 14.438], [7.384, 7.082, 15.98], [7.927, 8.772, 18.6], [4.494, 2.834, 14.765], [6.962, 6.186, 12.332], [9.474, 9.706, 10.917], [2.984, 6.997, 14.474]]}, "structure_after_r2SCAN": {"cell_angstrom": [10.5, 10.5, 29.0], "elements": "O O O O O O Si O O O O Si O Si O O O O O O Si Si O O O Si O O Si Si O O Si O O O Si Si O O O Si O Si O Si O O O O O Si Si Si O O Si Si O Si O Si O Si O O O Si O O O Si O O O Hf O O O Hf Hf Hf O O O Hf Hf O O O O O O O O O O O Hf O O Hf O Hf O Hf O O Hf Hf O O Hf O O Hf Hf Hf O O O O O Hf Hf Hf O O O O O O Hf O O O Hf Hf O O Hf Hf O O Ag O O Mg Mg Ag Ag O O Ag O Ag Ag", "tags": "1000110101101101010001000110101111010011010010111001100011011011001000101211222212112122121222211111122121122121211221122221211112122112111222121111111111111", "positions_angstrom": [[10.399, 4.976, 12.605], [0.661, 9.747, 8.475], [6.392, 0.08, 6.21], [7.056, 6.276, 8.1], [5.642, 2.108, 10.765], [6.61, 4.248, 9.806], [3.548, 4.322, 8.721], [1.57, 0.695, 13.529], [1.014, 5.761, 5.852], [2.39, 8.35, 10.079], [5.277, 1.219, 13.278], [2.032, 4.522, 6.151], [6.613, 8.369, 13.372], [6.224, 9.033, 10.156], [0.21, 8.219, 6.357], [8.309, 2.196, 9.789], [8.786, 9.761, 7.199], [3.706, 5.302, 9.969], [6.623, 9.384, 8.624], [3.448, 2.837, 9.369], [7.683, 5.137, 9.03], [4.904, 0.971, 11.725], [4.848, 4.446, 7.752], [6.923, 8.059, 6.274], [3.56, 4.6, 5.499], [10.342, 5.962, 9.798], [4.948, 4.46, 12.311], [0.083, 6.417, 8.263], [1.792, 9.782, 9.66], [8.781, 2.547, 8.224], [7.534, 8.314, 10.918], [3.586, 6.788, 11.991], [3.651, 8.193, 11.16], [3.687, 9.416, 12.151], [0.452, 0.403, 6.096], [0.822, 2.477, 11.757], [10.4, 6.648, 6.653], [6.131, 1.59, 6.777], [0.604, 4.564, 10.134], [9.029, 7.394, 12.893], [1.228, 3.154, 5.702], [0.911, 4.074, 11.673], [7.602, 1.926, 7.336], [0.953, 1.858, 6.663], [0.253, 7.01, 10.995], [5.069, 4.354, 6.145], [8.744, 5.81, 10.04], [4.982, 8.017, 10.199], [6.648, 4.246, 14.384], [2.431, 1.623, 7.272], [10.278, 2.245, 7.717], [1.767, 1.152, 12.025], [7.02, 2.88, 10.604], [3.51, 1.493, 8.464], [5.62, 2.829, 5.825], [5.017, 1.381, 7.93], [7.493, 7.485, 12.367], [6.507, 4.523, 12.811], [8.871, 6.285, 6.167], [3.723, 5.229, 11.593], [1.074, 0.045, 10.932], [7.275, 6.494, 6.508], [7.45, 3.401, 12.08], [-0.04, 6.627, 12.599], [2.263, 4.556, 7.763], [8.531, 4.134, 8.092], [5.855, 10.292, 11.055], [10.399, 9.663, 7.029], [6.222, 5.468, 5.753], [3.064, 0.186, 9.274], [0.93, 7.217, 13.689], [7.186, 9.444, 7.089], [7.227, 1.103, 19.624], [3.834, 9.777, 23.358], [2.462, 8.973, 18.294], [9.047, 7.186, 19.248], [9.071, 2.131, 21.357], [7.331, 7.337, 23.313], [7.337, 9.78, 23.361], [5.582, 3.378, 22.941], [5.623, 2.373, 19.07], [7.333, 0.72, 21.836], [9.458, 6.385, 17.451], [5.13, 6.271, 17.611], [3.832, 2.084, 23.308], [7.2, -0.248, 17.9], [3.837, 5.965, 21.835], [9.084, 10.101, 21.547], [9.494, 3.517, 18.532], [3.831, 4.528, 23.366], [7.326, 6.164, 19.756], [2.077, 2.124, 21.356], [0.337, 4.524, 23.37], [9.079, 7.378, 21.355], [5.586, 10.102, 21.544], [1.779, 3.625, 17.994], [3.881, 3.438, 19.333], [3.315, 1.429, 11.613], [2.191, 2.063, 19.194], [5.565, 1.046, 17.513], [0.121, 8.527, 19.228], [5.586, 8.63, 22.933], [5.58, 2.128, 21.353], [1.921, 7.382, 19.235], [7.332, 4.529, 23.37], [6.015, 5.042, 16.107], [5.334, 9.16, 18.657], [0.327, 2.082, 23.311], [9.081, 3.379, 22.945], [5.714, 7.285, 19.187], [5.585, 4.849, 21.551], [3.855, 0.902, 19.591], [7.334, 5.968, 21.841], [3.783, 6.398, 19.699], [9.096, 0.401, 17.89], [2.088, 8.627, 22.933], [0.338, 5.962, 21.838], [3.908, -0.26, 17.664], [4.444, 9.291, 16.006], [2.093, 7.374, 21.349], [7.326, 2.086, 23.313], [3.841, 7.335, 23.306], [9.085, 4.852, 21.558], [0.456, 10.044, 17.882], [3.834, 0.716, 21.833], [0.156, 4.842, 17.97], [0.305, 5.939, 19.709], [6.218, 3.781, 17.845], [0.487, 0.995, 19.674], [0.342, 7.333, 23.305], [4.849, 6.39, 14.96], [2.085, 4.846, 21.548], [9.085, 8.631, 22.938], [2.116, 0.863, 17.524], [-0.094, 8.972, 16.384], [0.335, 9.774, 23.364], [5.853, 8.049, 15.169], [3.555, 4.866, 17.936], [4.105, 4.137, 16.21], [2.082, 10.098, 21.544], [0.333, 0.714, 21.838], [2.083, 3.378, 22.941], [7.335, 9.437, 16.049], [5.586, 7.377, 21.349], [6.704, 0.394, 14.566], [1.983, 6.151, 17.68], [2.407, 4.472, 12.127], [8.792, 7.87, 16.236], [9.139, 1.833, 19.329], [3.363, 10.055, 14.302], [0.653, 9.412, 14.328], [7.206, 6.744, 15.899], [7.68, 8.404, 18.547], [4.343, 2.564, 14.716], [6.951, 5.99, 12.283], [9.585, 9.455, 11.136], [2.832, 6.806, 14.495]]}, "run_times": ["melt and quench of 2 cells with the learned potential PET-MAD, 64 runs (157 atoms): 2,581 to 6,597 s each on 4 vCPUs (AMD EPYC, Intel Xeon).", "r²SCAN relaxation, 125 runs (157 atoms): 120 to 1,118 s each on 16 vCPUs (AMD EPYC, Intel Xeon).", "HSE06 single point, 4 runs (157 atoms): 373 to 488 s each on 16 vCPUs (AMD EPYC)."]}